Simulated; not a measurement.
{"formula": "BaCaMgSbAs", "space_group": "Cmc2_1", "property": "surface energy and band edges", "of": {"face": "(0 1 0)", "termination": "Ba, with Sb at 0.49 Å beneath it as cut"}, "method": {"name": "r²SCAN+rVV10 on a slab, with HSE06 for the band edges that are marked so", "program": "dft", "known_error": "In our tests on ten faces, ionisation energies were on average 0.4 eV off in HSE06 and 0.8 in r²SCAN, and up to 1.1 and 1.7 too low (MgO), and seven faces' affinities 0.3 and 0.4 eV off on average, and up to 0.9 and 1.2; the surface energy is untested."}, "notes": ["The band edges are the crystal's own, and leave out the face's states in the gap.", "The cut breaks 12.1 Ba–Sb (3.51 Å) bonds per nm², for the two new faces together.", "The slab is bare and stoichiometric. A learned potential (PET-OMat) chose its cut and starting positions, from which r²SCAN+rVV10 relaxed it, with its middle held. A reconstruction may have been missed.", "The values leave out spin–orbit coupling.", "The remaining notes are on the crystal's structure and ground state.", "Without spin–orbit coupling, a narrow gap in r²SCAN+rVV10 of a compound of Sb, Te, Hg or Tl can be too wide as well as too narrow."], "structure": {"cell": {"a": 4.596, "b": 18.399, "c": 7.204}, "sites": [["Ba", "4a", 0, 0.1913, 0], ["Ca", "4a", 0, 0.0203, 0.2775], ["Mg", "4a", 0, 0.4113, 0.117], ["Sb", "4a", 0, 0.1648, 0.511], ["As", "4a", 0, 0.4478, 0.4893]], "relaxed_in": "r²SCAN+rVV10", "starting_structure": "a calculated one from the Open Quantum Materials Database", "slab": {"atoms": 30, "thickness_A": 27.6, "surface_cell": {"a": 4.6, "b": 7.2, "gamma": 90.0}}}, "values": {"surface_energy_J_per_m2": 0.72, "ionisation_energy_eV": 3.07, "electron_affinity_eV": 2.18, "ionisation_energy_hse06_eV": 3.16, "electron_affinity_hse06_eV": 2.04, "gap_at_face_eV": 0.76, "filled_surface_states_above_valence_top_eV": 0.12, "tensile_surface_stress_averaged_over_directions_N_per_m": 0.4, "outer_atoms_move_out_from_slab_middle_A": {"Ba": -0.22}}, "ground_state": {"method": "r²SCAN+rVV10", "program": "dft", "energy_above_hull_meV_per_atom": 8, "magnetic_order": "none"}, "run_times": {"this_property": ["The learned potential PET-OMat, first guess at the structure, which DFT may not use (10 atoms): 9 s on 4 vCPUs (AMD EPYC).", "The learned potential PET-OMat, screening and relaxations of candidate slabs, 4 runs (at most 128 atoms): from 26 s (1 face) to 3.6 min (13 faces) on 16 vCPUs (AMD EPYC), summing to 6.3 min.", "r²SCAN+rVV10 relaxation in a fixed cell, 4 runs (cell with vacuum): from 24 s (20 atoms, 20 k-points, 4 steps) to 7.9 min (80 atoms, 8 k-points, 7 steps) on 16 vCPUs (Intel Xeon), summing to 10 min.", "r²SCAN+rVV10 single point, 15 runs: from 16 s (20 atoms, 28 k-points, cell with vacuum) to 9.8 min (80 atoms, 30 k-points, cell with vacuum) on 16 vCPUs (Intel Xeon), summing to 30 min.", "r²SCAN+rVV10 single point, 5 runs: from 21 s (10 atoms, 126 k-points) to 55 s (10 atoms, 120 k-points) on 4 vCPUs (Intel Xeon), summing to 3.5 min.", "r²SCAN+rVV10 single point with band energies, 2 runs (cell with vacuum): 89 s (30 atoms, 28 k-points, bands at 22 k-points) and 4.4 min (80 atoms, 8 k-points, bands at 10 k-points) on 16 vCPUs (Intel Xeon).", "r²SCAN+rVV10 single point with band energies, 2 runs (10 atoms, bands at 1 k-point): 9 s (48 k-points) and 13 s (80 k-points) on 4 vCPUs (Intel Xeon).", "HSE06 single point with band energies (10 atoms, 48 k-points, bands at 2 k-points): 32 s on 16 vCPUs (AMD EPYC).", "HSE06 single point, 2 runs (cell with vacuum): 84 s (20 atoms, 12 k-points) and 5.3 min (50 atoms, 3 k-points) on 16 vCPUs (Intel Xeon).", "Together these used 16 vCPU-hours.", "These runs were for 5 cuts of its faces together."]}}